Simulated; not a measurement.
{"formula": "Y4IrIn", "space_group": "F-43m", "property": "surface energy and work function", "of": {"face": "(1 1 1)", "terminations": ["3 Y, with IrIn3 at 1.79 Å beneath it as cut", "3 Y, with Y at 0.10 Å beneath it as cut"]}, "method": {"name": "r²SCAN on a slab", "program": "dft", "known_error": "In our r²SCAN tests on four faces of Fe and Ni, work functions were 0.25 to 1.0 eV too low, and Fe's mean surface energy matched measurement; other magnets' are untested."}, "notes": ["The slab was started in the crystal's magnetic order, and no other was tried at the face.", "The surface stress is rough: in our test on one face of a metal, it went from 0.8 to 1.9 N/m with the mesh and the thickness.", "The cut breaks 18.5 Y–Y (3.61 to 3.69 Å), 7.4 Y–In (3.25 to 3.47 Å) and 3.7 Y–Ir (2.81 Å) bonds per nm², for the two new faces together.", "The slab's two sides differ, so its energy and stress are their means, and any pair of numbers is in the order of the terminations.", "The slab is bare and stoichiometric. A learned potential (PET-OMat) chose its cut and starting positions, from which r²SCAN relaxed it, with its middle held. A reconstruction may have been missed, and no other thickness was tried.", "The values leave out spin–orbit coupling."], "caution": "The crystal's structure or ground state is in some doubt; see the notes after the results.", "values": {"mean_surface_energy_J_per_m2": 1.24, "work_function_eV": [2.93, 3.09], "mean_tensile_surface_stress_averaged_over_directions_N_per_m": 1.0, "outer_atoms_move_out_from_slab_middle_A": [{"Y": -0.14}, {"Y": -0.12}]}, "structure": {"cell": {"a": 13.688}, "sites": [["Y", "16e", 0.0987, 0.0987, 0.0987], ["Y", "24f", 0.3093, 0, 0], ["Y", "24g", 0.5581, 0.25, 0.25], ["Ir", "16e", 0.8907, 0.8907, 0.8907], ["In", "16e", 0.333, 0.333, 0.333]], "relaxed_in": "r²SCAN", "starting_structure": "a calculated one from the Materials Project", "slab": {"atoms": 48, "thickness_A": 15.8, "surface_cell": {"a": 9.68, "b": 9.68, "gamma": 120.0}}}, "ground_state": {"method": "r²SCAN", "program": "dft", "energy_above_hull_meV_per_atom": 7, "magnetic_order": "ferromagnetic", "kind_of_order_is_decided_in_this_method": false}, "notes_on_the_results": {"notes": ["Another cut of this face gives 1.08 J/m², as the mean of its two sides.", "The remaining notes are on the crystal's structure and ground state.", "DFT often gives a metal weak moments that the real one lacks, so this one's may not be real.", "The moments vanish in a run with spin–orbit coupling, so the magnetic order that is given may exist only without it."]}, "run_times": {"this_property": ["The learned potential PET-OMat, first guess at the structure, which DFT may not use (24 atoms): 8 s on 4 vCPUs (Intel Xeon).", "The learned potential PET-OMat, screening and relaxations of candidate slabs, 3 runs (at most 96 atoms): from 73 s (1 face) to 3.0 min (8 faces) on 16 vCPUs, summing to 5.4 min.", "r²SCAN relaxation in a fixed cell, 5 runs (spin-polarised, cell with vacuum): from 3.0 min (48 atoms, 16 k-points, 5 steps) to 52 min (72 atoms, 12 k-points, 6 steps) on 16 vCPUs, summing to 1.9 h.", "r²SCAN relaxation in a fixed cell (96 atoms, 8 k-points, spin-polarised, cell with vacuum, 5 steps): 12 min on 32 vCPUs (Intel Xeon).", "r²SCAN single point, 3 runs (spin-polarised): from 9 s (48 atoms, 36 k-points, cell with vacuum) to 17 s (24 atoms, 324 k-points) on one H100 GPU, summing to 38 s.", "r²SCAN single point, 6 runs (spin-polarised): from 7.7 min (24 atoms, 336 k-points) to 40 min (72 atoms, 24 k-points, cell with vacuum) on 16 vCPUs, summing to 1.8 h.", "r²SCAN single point (48 atoms, 180 k-points, spin-polarised): 16 min on 32 vCPUs (Intel Xeon).", "Together these used 76 vCPU-hours and 38 s of an H100.", "These runs were for 6 cuts of its faces together."]}}